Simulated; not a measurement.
{"formula": "Mg2AsN3", "space_group": "Cmc2_1", "property": "point defect", "of": {"defect": "N on As's site"}, "method": {"name": "HSE06 supercell at one k-point, with the atoms held where r²SCAN left them after a search in PBEsol, and corrected for its size", "program": "VASP 6.6.1, with our DFT code for the band gap and the permittivities, and pydefect 0.10.1 for the correction", "known_error": "This sort of defect wasn't checked systematically, but donors' levels deeper than 0.1 eV were 0.3 eV from measured ones on average, and anion vacancies' 0.5 eV; it binds localised holes less deeply than our study in r²SCAN, by up to 2 eV in the widest gaps."}, "notes": ["Charges from +4 to −4 were calculated, in a supercell of 72 atoms whose images lie 9.9 Å apart. There, at one mean-value k-point, away from Γ, VASP relaxed 39 defect structures with PBEsol, and then, with r²SCAN, the best at each charge that the defect held. A relaxation stops, often at its first step in the second functional, once it is predicted to gain under 4 meV more in the first or 8 meV in the second, and that gain is counted. One that runs out of steps may have up to 50 meV left. The size correction (after Kumagai and Oba) uses a static permittivity of 7.6 to 10.5 by axis.", "An electron that might trap itself beside it wasn't sought. This N has no valence electron left to give once the defect's charge is 0, so at +2 the further holes are on the host's atoms. Only the nearest neighbours are listed, so longer bonds may be left out.", "The remaining notes are on the crystal's structure and ground state.", "The gap in r²SCAN is typically 20 to 30% too narrow, by our tests."], "caution": "Some of these results are doubtful; see the notes after them.", "values": {"host_band_gap_eV": 4.1, "stable_charges": null, "transition_levels": [{"charges": "+4/+3", "above_valence_band_eV": 0.03, "below_conduction_band_eV": 4.07}, {"charges": "+3/+2", "above_valence_band_eV": null, "below_conduction_band_eV": null}, {"charges": "+2/+1", "above_valence_band_eV": null, "below_conduction_band_eV": null}, {"charges": "+1/0", "above_valence_band_eV": 1.27, "below_conduction_band_eV": 2.84}, {"charges": "0/-1", "above_valence_band_eV": 3.04, "below_conduction_band_eV": 1.06}, {"charges": "-1/-2", "above_valence_band_eV": 3.52, "below_conduction_band_eV": 0.59}]}, "structure": {"cell": {"a": 9.93, "b": 5.745, "c": 5.036}, "sites": [["Mg", "8b", 0.1661, 0.163, 0], ["As", "4a", 0, 0.3334, 0.5005], ["N", "4a", 0, 0.3675, 0.8674], ["N", "8b", 0.1494, 0.1884, 0.4138]], "relaxed_in": "r²SCAN", "starting_structure": "a calculated one, made by putting other elements into a structure from the Materials Project or the Crystallography Open Database and relaxing it with the learned potential PET-OMat"}, "ground_state": {"method": "r²SCAN", "program": "our DFT code", "energy_above_hull_meV_per_atom": 0, "magnetic_order": "none"}, "notes_on_the_results": {"notes": ["VASP then ran HSE06 on eight of the defect's structures and on the perfect cell, with the atoms held. Those are the states that were stable in r²SCAN or might become so, and the hybrid hasn't tested any other charge. The valence-band top is the perfect cell's highest level, moved by r²SCAN's step from its k-point to the true top, and the gap of 4.1 eV is HSE06's by our DFT code.", "The study in r²SCAN has these doubts. The closed shell at a charge of +2 came out unstable beside a stable open one, from whose structure it wasn't started. So a lower form or spin of it may have been missed, and its energy and levels aren't settled. The hybrid ran only on its structures, so a level beside a charge of +2 isn't settled here either.", "As the Fermi level rises through the gap, the defect's charge seems to go from +4 to +3, then +2, then +1, then 0, then −1, then −2. (+4/+3) lies 0.03 eV above the valence-band top and 4.07 eV below the conduction-band bottom. (+3/+2) isn't settled, and came out 0.45 eV above the valence-band top and 3.66 eV below the conduction-band bottom. (+2/+1) isn't settled, and came out 0.48 eV above the valence-band top and 3.62 eV below the conduction-band bottom. (+1/0) lies 1.27 eV above the valence-band top and 2.84 eV below the conduction-band bottom. (0/−1) lies 3.04 eV above the valence-band top and 1.06 eV below the conduction-band bottom. (−1/−2) lies 3.52 eV above the valence-band top and 0.59 eV below the conduction-band bottom.", "Counting from the valence-band top, the study from r²SCAN's energies, in the same gap, has (+4/+3) at 0.04 eV; (+3/+1) unsettled at 0.37 eV; (+1/0) at 1.51 eV; (0/−1) at 3.04 eV; (−1/−2) at 3.37 eV. That study's energy at a charge of +1 isn't plain r²SCAN's, whose self-interaction tends to spread a carrier. The trapped hole's energy is taken from its orbital, as calculated in the same structure without that carrier. Not all of that study's levels are settled.", "At a charge of 0, it has 3 N at 1.32 to 1.46 Å, where As had 4 N at 1.76 to 1.86 Å (of which 1 N is now 3.11 Å away), and lies 0.5 Å off the site, and one N atom has moved 0.7 Å away from the defect's site. At a charge of −1, with one unpaired electron and 55% of the atoms' spin on one N, it has 3 N at 1.40 to 1.45 Å, where As had 4 N at 1.76 to 1.86 Å (of which 1 N is now 3.01 Å away), and lies 0.5 Å off the site, and one N atom has moved 0.7 Å away from the defect's site. At a charge of +1, with one unpaired electron and 79% of the atoms' spin on one N, it has 3 N at 1.32 to 1.47 Å, where As had 4 N at 1.76 to 1.86 Å (of which 1 N is now 2.77 Å away), and lies 0.5 Å off the site. At a charge of −2, it has 2 N at 1.36 Å, where As had 4 N at 1.76 to 1.86 Å (of which 2 N are now 2.51 Å away), and lies 0.4 Å off the site. At a charge of +2, it has 3 N at 1.46 to 1.71 Å, where As had 4 N at 1.76 to 1.86 Å (of which 1 N is now 2.49 Å away), and lies 0.8 Å off the site, and one N atom has moved 1.6 Å off its site, and two N have formed a bond of 1.21 Å.", "At a charge of +2, HSE06 leaves a force of 1.2 eV/Å, net of any in the perfect cell, on an atom, so that state might gain up to some tenths of an eV by relaxing. With self-interaction taken out, the study in r²SCAN traps a hole 1.51 eV from the valence-band top, at a charge of +1. Methods can differ by half an eV or more on such a carrier, even on one structure.", "That near the valence-band top, and at so high a charge, (+4/+3) may not lie in the gap at all, given the error of the correction for the cell's size.", "HSE06 often makes so wide a gap too narrow, by a few tenths of an eV or, in the widest, by over 2 eV, so levels may lie further from one edge or both than is given, and one just inside the true gap may be missed."]}, "run_times": {"this_property": ["Our DFT code, r²SCAN single point (12 atoms, 72 k-points): 6 s on 4 vCPUs (Intel Xeon 6975P-C).", "Our DFT code, HSE06 single point with band energies (12 atoms, 36 k-points, bands at 3 k-points): 38 s on 16 vCPUs (Intel Xeon).", "Our DFT code, r²SCAN single point with band energies (12 atoms, 126 k-points, bands at 4 k-points): 8 s on 4 vCPUs (AMD EPYC 9R14).", "Our DFT code, r²SCAN DFPT Γ-point phonons, permittivity and Born charges with their ground state (12 atoms, 72 k-points, further k-points of its own for the field's response): 28 s on 16 vCPUs (AMD EPYC).", "pydefect, finite-size charge corrections, 60 runs: 2 to 4 s each on 4 vCPUs, summing to 2.2 min.", "Its runs, timed or not, include those on the perfect crystal, and the semilocal search for the defect's structures."]}}